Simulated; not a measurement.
{"formula": "NaLi2NpCl6", "space_group": "R3", "property": "refractive index and optical absorption", "method": {"name": "r²SCAN by independent particles, moved to HSE06's gap, without excitons, local fields, phonons or spin–orbit coupling", "program": "dft", "known_error": "We have no test on magnets, and in our tests on 54 other crystals with direct gaps over 1.2 eV, it missed the refractive index measured below the gap by 3% on average."}, "notes": ["In a magnet one shift for all transitions is crude, and those within an ion's own shell, which colour many such crystals, are missing. With Np, spin–orbit coupling could lower the edge by anything from almost nothing to about 1.2 eV, and no value from this spectrum is corrected for that. If p, d or f levels of Np form a band edge, spin–orbit coupling mixes them, which can brighten a weak or forbidden transition, though not one that parity forbids, and can shrink the spread between polarisations. r²SCAN misplaces the f levels of Np, so the transitions from or to them are unreliable.", "Spin–orbit coupling, which is left out, splits a partly filled f shell, and may change the gap and this spectrum markedly.", "The onsets share the error of HSE06's gap. We have no test on such magnets, and in our tests on four magnetic dioxides of actinides HSE06 missed the measured gap by 0.3 eV on average.", "Coordinates of k are in the reciprocal axes of the conventional cell.", "The remaining notes are on the crystal's structure and ground state.", "A partly filled 5f shell has several states in r²SCAN, and a calculation can end in one that is up to 0.1 eV per atom above the lowest, with another gap and another ranking of the magnetic orders.", "The ground state's moments on neptunium are the spins alone, without the orbital moments that spin–orbit coupling brings. The real moments on neptunium, and their order, may be quite different, or they may vanish.", "r²SCAN puts the filled 5f levels of neptunium too high and the empty ones too low, so the real gap may be much wider than r²SCAN's, as it was by 1.5 to 2 eV in our tests of three dioxides.", "r²SCAN can choose the wrong magnetic order, or give one to a crystal that really has none."], "caution": "Some of these results are doubtful; see the notes after them.", "values": {"refractive_index_at_long_wavelengths": 1.68, "electronic_permittivity": 2.83, "refractive_index_at_589_nm": 1.7, "refractive_index_at_589_nm_by_polarisation": {"across c": 1.7, "along c": 1.71}, "birefringence_at_long_wavelengths": 0.005, "birefringence_at_589_nm": 0.008, "abbe_number": 45, "onset_of_direct_absorption_at_1_per_μm_eV": 5.16, "onset_above_band_gap_eV": 1.29, "onset_of_direct_absorption_at_10_per_μm_eV": 5.31, "direct_absorption_at_589_nm_per_μm": 0, "efficiency_of_an_ideal_solar_cell_0.5_μm_thick_by_direct_absorption_percent": 0.0}, "structure": {"cell": {"a": 6.714, "c": 18.311}, "sites": [["Na", "3a", 0, 0, 0], ["Li", "3a", 0, 0, 0.206], ["Li", "3a", 0, 0, 0.7034], ["Np", "3a", 0, 0, 0.504], ["Cl", "9b", 0.0385, 0.3415, 0.7725], ["Cl", "9b", 0.049, 0.7047, 0.2728]], "relaxed_in": "r²SCAN", "starting_structure": "a calculated one from the Alexandria database"}, "ground_state": {"method": "r²SCAN", "program": "dft", "energy_above_hull_meV_per_atom": 44, "magnetic_order": "ferromagnetic", "kind_of_order_is_decided_in_this_method": false}, "notes_on_the_results": {"notes": ["Every transition is moved up by 1.91 eV, which makes the least direct gap 3.88 eV, as in HSE06. That is also its band gap, to within 0.02 eV.", "The transition across r²SCAN's least direct gap, at the zone-boundary point k = (0, 0.5, 1), is forbidden or nearly so: its Kane energy 2|p|²/m is under 0.01 eV. No transition at that point up to 3.0 eV higher has a mean Kane energy of 1 eV.", "Direct absorption that is under 1 per μm, but can still matter in a thick piece, begins at the least direct gap of 3.88 eV.", "Some polarisation reaches 1 per μm at 4.11 eV, but from 4.17 to 5.14 eV none does, and only at 5.29 eV do they all. By axis, it is first reached at 5.29 eV across c and 4.11 eV along c. In between, the strongest absorption falls back to 0.00 per μm, at 4.41 eV.", "Up to 11 eV, the mean ε₂, smoothed by 0.1 eV, has peaks of 1.5 at 5.5 eV, 0.54 at 6.9 eV, 0.95 at 7.7 eV and 2.9 at 9.2 eV.", "A weaker band lies below the main absorption, and the onset at 1 per μm may be either's.", "The remaining notes are on the crystal's structure and ground state.", "The magnetic order is undecided, since the lowest states are too close to rank with confidence."]}, "run_times": {"this_property": ["HSE06 single point with band energies, 2 runs (10 atoms, 3×3×3 k-mesh, bands at 4 k-points, spin-polarised): 2.0 to 3.5 min each on 16 vCPUs (Intel Xeon).", "PBEsol+U single point, 3 runs (10 atoms, 16 k-points, spin-polarised): 9 to 33 s each on 4 vCPUs (Intel Xeon), summing to 72 s.", "PBEsol+U search for the lowest filling of the orbitals (10 atoms, 16 k-points, spin-polarised, light settings): 1.7 min on 4 vCPUs (Intel Xeon).", "r²SCAN single point with independent-particle optics, 2 runs (10 atoms, 196 k-points, spin-polarised): 44 s (1 k-point for the optics, 30 empty bands) and 1.9 min (57 empty bands, k·p interpolation between the k-points) on 16 vCPUs (Intel Xeon).", "Together these used 2.4 vCPU-hours."]}}